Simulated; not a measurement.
{"formula": "Cu3MgV4O14", "space_group": "P1", "property": "magnetic ground state among collinear orders", "method": {"name": "r²SCAN+U (U = 3 eV on Cu and 1 eV on V)", "program": "dft", "known_error": "It can choose the wrong order, or give one to a crystal that really has none, and on three antiferromagnets of divalent Cu in our tests, r²SCAN with a U made the strongest coupling 1.3 to 1.9 times the measured one. Its competing phases and elements may have used one too. Put on one zero, their energies agreed within 0.13 meV per atom in nine of ten, but about one magnetic run in fifty ended in another state."}, "notes": ["The moments are spins alone, and a site's is that within a sphere whose radius is about 0.4 of its atom's shortest bond.", "A label such as Cu1 counts that element's sites, in the structure's order.", "In our tests on ten oxides and oxychlorides of divalent Cu, the gap in r²SCAN with a U missed measured ones by 0.4 eV on average, and was from 1.0 too narrow to 0.4 too wide."], "caution": "Some of these results are doubtful; see the notes after them.", "values": {"magnetic_order": "ferrimagnetic", "kind_of_order_is_decided_in_this_method": false, "net_moment_μB_per_formula_unit": 1.0, "magnetisation_T": 0.04, "site_moments_μB": {"Cu1": 0.72, "Cu2": -0.72, "Cu3": 0.73, "O1": -0.03, "O2": 0.04, "O3": 0.03, "O10": 0.04, "O11": 0.04, "O12": 0.06, "O13": 0.05, "O14": -0.04}, "list_of_orders": [{"order": "the ground state's order (spins opposed in all of the Cu2–Cu3 pairs at 2.98 Å, all at 3.23 Å, none of the Cu1–Cu3 pairs at 4.65 Å and all of the Cu2–Cu3 pairs at 4.82 Å)", "energy_meV_per_magnetic_atom": -4.7}, {"order": "spins opposed in all of the Cu2–Cu3 pairs at 2.98 Å, none at 3.23 Å, all of the Cu1–Cu3 pairs at 4.65 Å and none of the Cu2–Cu3 pairs at 4.82 Å", "energy_meV_per_magnetic_atom": -4.3}, {"order": "spins opposed in all of the Cu2–Cu3 pairs at 2.98 Å, all at 3.23 Å, none of the Cu1–Cu3 pairs at 4.65 Å and none of the Cu2–Cu3 pairs at 4.82 Å", "energy_meV_per_magnetic_atom": -3.6}, {"order": "parallel spins", "energy_meV_per_magnetic_atom": 0}]}, "structure": {"cell": {"a": 5.535, "b": 5.6, "c": 10.124, "alpha": 104.1, "beta": 103.46, "gamma": 92.88}, "sites": [["Cu", "1a", 0, 0, 0], ["Cu", "1a", 0.1512, 0.8488, 0.5007], ["Cu", "1a", 0.6259, 0.6139, 0.5294], ["Mg", "1a", 0.7972, 0.4954, 0.0369], ["V", "1a", 0.3801, 0.776, 0.2243], ["V", "1a", 0.3841, 0.6824, 0.8008], ["V", "1a", 0.8434, 0.2307, 0.3031], ["V", "1a", 0.9372, 0.228, 0.7271], ["O", "1a", 0.0362, 0.0669, 0.3859], ["O", "1a", 0.0868, 0.7638, 0.1166], ["O", "1a", 0.2097, 0.8718, 0.8791], ["O", "1a", 0.2481, 0.3716, 0.7679], ["O", "1a", 0.3741, 0.7135, 0.3833], ["O", "1a", 0.3963, 0.7431, 0.6409], ["O", "1a", 0.5343, 0.0757, 0.2575], ["O", "1a", 0.5342, 0.5723, 0.1412], ["O", "1a", 0.6691, 0.7128, 0.9094], ["O", "1a", 0.7465, 0.397, 0.6471], ["O", "1a", 0.8497, 0.5166, 0.4099], ["O", "1a", 0.8642, 0.2196, 0.8843], ["O", "1a", 0.9234, 0.2515, 0.151], ["O", "1a", 0.9197, 0.9423, 0.617]], "relaxed_in": "r²SCAN+U (U = 3 eV on Cu and 1 eV on V)", "starting_structure": "a calculated one from the Materials Project"}, "ground_state": {"method": "r²SCAN+U", "program": "dft", "energy_above_hull_meV_per_atom": 3}, "notes_on_the_results": {"notes": ["By their coarse meshes of k-points, the list's energies can be several meV off.", "The magnetic order is undecided, since the lowest states are too close to rank with confidence. One of them has opposed spins and no net moment, and the values are for another. Spins are opposed in all of the Cu2–Cu3 pairs at 2.98 Å and in all at 3.23 Å.", "This is the lowest state found from 33 collinear starts. The list's distances and energies, per Cu, are from rougher runs with fewer k-points, on the structure relaxed from parallel spins. With the full k-points, and relaxed only where that promised a gain, this state lies 4.7 meV per Cu below parallel spins. Relaxing this order promised next to no gain, so its structure is the one to which the parallel start relaxed. The gap depends on the order: in r²SCAN+U and on the same k-points, another state, with opposed spins and no net moment, has a gap that is 0.10 eV wider. The list leaves out further states, from −3.5 up.", "The electrons with a U may settle in several states, and this is the lowest that a search found in this cell."]}}